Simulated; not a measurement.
{"formula": "YAg", "space_group": "Pm-3m", "property": "relaxed structure and formation energy", "method": {"name": "r²SCAN", "program": "dft", "known_error": "On alloys and other crystals with few anions or none in our tests, it missed measured formation enthalpies by 0.05 eV per atom and volumes by 1.5% on average."}, "notes": ["A learned potential took the relaxation's first steps, and DFT finished it. No distortion of lower symmetry was looked for, except any that an order of spins or orbitals brings, so the crystal may be unstable against one.", "The hull is built from a list of measured and predicted phases of these elements, in the same method. Most of those were relaxed by a learned potential and then loosely by DFT, which in a few left the potential's cell as it was.", "In our tests the cohesive energies of 22 transition metals missed by 0.4 eV per atom on average, and a compound carries its elements' errors in proportion.", "The states at the Fermi level are averaged over about 0.1 eV.", "The formation energy is relative to hcp Y (ferromagnetic in r²SCAN, unlike the real metal; the moments lower it by about 40 meV per atom) and fcc Ag."], "structure": {"cell": {"a": 3.625}, "sites": [["Y", "1a", 0, 0, 0], ["Ag", "1b", 0.5, 0.5, 0.5]], "relaxed_in": "r²SCAN", "before_relaxation": {"source": "a measured one from the Crystallography Open Database", "space_group": "Pm-3m", "cell": {"a": 3.61}, "sites": [["Y", "1a", 0, 0, 0], ["Ag", "1b", 0.5, 0.5, 0.5]]}}, "values": {"formation_energy_eV_per_atom": -0.323, "energy_above_hull_meV_per_atom": 0, "cohesive_energy_eV_per_atom": 3.82, "band_gap_eV": 0.0, "states_at_fermi_level_per_eV_per_atom": 0.56, "unenhanced_sommerfeld_coefficient_mJ_per_K2_per_mol_of_atoms": 1.32, "density_g_per_cm3": 6.86, "volume_Å3_per_atom": 23.82, "magnetic_order": "none", "dimensions_of_bonding": 3, "is_polar": false, "nearest_neighbours_Å": {"Y–Ag": 3.14}, "neighbours": {"Y": "8 Ag at 3.14 Å and 6 Y at 3.63 Å", "Ag": "8 Y at 3.14 Å and 6 Ag at 3.63 Å"}, "lowest_mixture_of_other_formulas": [{"formula": "Y7Ag10", "space_group": "Cmce", "share_of_atoms": 0.654, "formation_energy_eV_per_atom": -0.311, "structure_is_by_analogy": true}, {"formula": "Y2Ag", "space_group": "Pnma", "share_of_atoms": 0.346, "formation_energy_eV_per_atom": -0.221, "structure_is_by_analogy": true}], "energy_above_that_mixture_meV_per_atom": -43}, "measured": ["Measured at an unlisted temperature: a = 3.610 Å (IMD special report series 10, 303, 1964; COD 1509564). The relaxed volume is 1.2% larger.", "The measured enthalpy of formation is −0.278 ± 0.033 eV per atom, taken here to be of the form with space group Pm-3m (quoted by Nepal et al., arXiv:2007.11150, 2020).", "The measured bulk modulus is 70.1 GPa, from measured elastic constants (assessed by Sun and Johnson, Physical Review B, 2013).", "The measured elastic constants are C₁₁ = 102.4 GPa, C₁₂ = 54 GPa and C₄₄ = 37.2 GPa, at room temperature (quoted by Wang et al., arXiv:1104.5143, 2011).", "A measured enthalpy of formation is usually for about 298 K, and from the elements in their standard states. It includes zero-point motion and the heat that the compound and its elements take up from 0 K, which a calculated formation energy leaves out.", "Measured: band gap 0 eV (B2 (CsCl type), a metal, no gap).", "Measured: formation enthalpy -53.6 kJ/mol.", "Measured: volume 23.52 Å³/atom (diffraction).", "Measured: volume 23.70 Å³/atom (diffraction)."], "notes_on_the_results": {"notes": ["Learned potentials relaxed some other structures of this formula and put them higher, and DFT didn't calculate them, so one may still be lower. The nearest are in space groups Pnma and Cmcm, and are estimated to lie about 20 and 20 meV per atom higher.", "The relaxed crystal is itself among the listed phases, one from the Materials Project, and the Materials Project or the COD lists a sample in its space group.", "No lower state came from starting with parallel or opposed spins."]}, "run_times": {"relaxation_and_ground_state": ["r²SCAN single point, 8 runs: from 1 s (2 atoms, 1,024 k-points, light settings) to 12 s (4 atoms, 512 k-points, spin-polarised, light settings) on 4 vCPUs, summing to 46 s.", "r²SCAN relaxation, 2 runs (2 atoms, 4 steps): 6 s (2,048 k-points) and 7 s (4,394 k-points) on 4 vCPUs (AMD EPYC).", "r²SCAN single point with band energies (2 atoms, 11×11×11 k-mesh, bands at 176 k-points): 3 s on 4 vCPUs (Intel Xeon).", "Together these used 4.1 vCPU-minutes."]}}